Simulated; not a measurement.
{"formula": "BaZnTe2O7", "space_group": "Ama2", "property": "spin–orbit splittings at the band edges", "method": {"name": "r²SCAN with spin–orbit coupling", "program": "dft", "known_error": "In our tests on 11 semiconductors with no atom heavier than tellurium, r²SCAN's split-off energies were typically 5% under the measured ones (in Carrier and Wei, arXiv:cond-mat/0403409), while its gaps are usually too narrow, and its spin splittings have had only one test against measurement (Sakano et al., arXiv:1205.3005)."}, "notes": ["The bands, and so the gap, were made self-consistent with spin–orbit coupling, with no atom moved.", "Coordinates of k are in the reciprocal axes of the conventional cell.", "The remaining notes are on the crystal's structure and ground state.", "The gap of an oxide of Zn, Cd, In or tetravalent Sn in r²SCAN is often half the real one."], "values": {"r²SCAN_gap_without_the_coupling_eV": 2.44, "r²SCAN_gap_with_the_coupling_eV": 2.44, "valence_top_at": "near k = (0.01, 0, 0.56)", "conduction_bottom_at": "near k = (0, 0, 0.33)", "valence_spin_splitting_meV": 0, "conduction_spin_splitting_meV": 0}, "structure": {"cell": {"a": 5.56, "b": 15.405, "c": 7.323}, "sites": [["Ba", "4b", 0.25, 0.2105, 0], ["Zn", "4b", 0.25, 0.1152, 0.4838], ["Te", "4b", 0.25, 0.4223, 0.7385], ["Te", "4b", 0.25, 0.4266, 0.2547], ["O", "4a", 0, 0, 0.1287], ["O", "4b", 0.25, 0.3654, 0.4985], ["O", "4b", 0.25, 0.4841, 0.9669], ["O", "8c", 0.006, 0.1443, 0.6894], ["O", "8c", 0.0061, 0.3442, 0.8092]], "relaxed_in": "r²SCAN", "starting_structure": "a measured one from the Crystallography Open Database"}, "ground_state": {"method": "r²SCAN", "program": "dft", "energy_above_hull_meV_per_atom": 0, "magnetic_order": "none"}, "notes_on_the_results": {"notes": ["Without the coupling, neither edge is a threefold level that lies clear of the other bands, so no split-off energy is given.", "Spins at the valence edge: the band's two branches lie within 1 meV of each other. The edge is a valley away from the k-points at which time reversal makes them meet, so it has no linear coefficient.", "Spins at the conduction edge: the band's two branches lie within 1 meV of each other. The edge is a valley away from the k-points at which time reversal makes them meet, so it has no linear coefficient. Of such points the band comes nearest to the edge at Γ, 5.8 meV higher, near which its branches part by 2αk, with α of 0.08 eV Å across [0 0 1] and next to nothing along it."]}, "run_times": {"this_property": ["r²SCAN+SOC single point with band energies (22 atoms, 36 k-points, with a search for the band edges over many further k-points): 63 s on 16 vCPUs (AMD EPYC)."]}}